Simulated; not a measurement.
{"material": "amorphous Al₂O₃", "defect": "holes trapped by the film itself, singly and as a closed-shell pair", "method": "These results are calculated by density functional theory, in the hybrid HSE06 unless a key names another functional. The film is modelled by 6 periodic cells, with no surface, which were chosen from 8 for a low energy and a wide gap. First the learned potential PET-MAD-S 1.6 quenched them from the melt at about 60 K/ps, with springs to keep hot anions from pairing. r²SCAN then aged each by keeping whichever of over 100 local disturbances lowered it, and r²SCAN+rVV10 relaxed it to zero stress. Plain r²SCAN then relaxed its atoms once more. Each site is one cell, with the deepest trap that was found in it at each charge. A pair can lie elsewhere than a single carrier, or switch several bonds, so U needn't be one trap's. Our plane-wave PAW DFT code relaxed each charge at fixed volume and spin, first in r²SCAN (500 eV) from distorted starts and from the neighbouring charges' structures, and then in HSE06 (450 eV) from the best of those, at the k-point (¼, ¼, ¼), with Γ too for the band edges. Spin–orbit coupling and zero-point motion are left out. Charged cells have Kumagai and Oba's correction, and vertical levels that of Gake et al., both in our own code, with the film's dielectric constants from perturbation theory in r²SCAN, at Γ in one to three of its cells.", "known_error": "In our tests, mostly on vacancies, H and main-group guests in oxides and nitrides, a site's thermodynamic level in HSE06 moved by 0.05 eV in VASP at the same structures (root mean square), by 0.2 in a cell four times as large, and by 0.2 with 60% more starts, which moved a mean of six sites by 0.1. Most hardly moved, and a few by 1 eV or more. Those starts moved HSE06's vertical levels by 0.4 eV, and formation energies in both HSE06 and r²SCAN by 0.2, apart from two sites in Si₃N₄. Where we compared them, HSE06's gaps of such cells lay from about 1.5 eV under measured ones (SiO₂ and AlN) to about 1 over (Nb₂O₅), so whether a level near an edge is in a real film's gap isn't settled.", "check_against_measurements": "In HSE06, eleven vertical levels in amorphous oxides were 0.9 eV from measured absorption, photoemission and detrapping energies (root mean square), which misses our bar of 0.6, though an absorption also has the attraction that these leave out. The error in a change was 1.2 eV, against 2.1 for predicting none. HSE06's thermodynamic levels in two silicate glasses failed against redox potentials in melts: under 80% of pairs were in order, and changes were worse than predicting none. A melt compensates each charge and these cells don't, and the errors follow the defect's charge, by about 1 eV for each unit.", "definitions": "A level is the Fermi level at which two relaxed charges are equal in energy, whatever barrier lies between them. A vertical level keeps the atoms of its first charge, and has no attraction between electron and hole. Each method's edges are its own highest filled and lowest empty levels of the same cell with nothing added. They can be tail states, and they and the film's own traps can lie on the miscoordinated atoms that a fast quench leaves. U is the level at which a charge gains an electron less that at which it loses one. A carrier counts as spread if under about half of it lies in a sphere of 15 atoms' volume. So small a cell can't hold a shallow, hydrogen-like state. A state with no unpaired electron is spin-restricted. Each method has its own state of each charge, which is the lowest that it found, except that one with a spread carrier has to be 0.7 eV lower to count. Charges that weren't tried can be lower, as the film itself can trap further carriers. A bond is any contact within 0.45 Å of the covalent radii's sum that no third atom bridges at over 80°. An atom's spin or share is that in its Voronoi cell.", "charges_tried": ["+2", "+1", "0"], "site": "5 of 6", "the_host_cells_atoms_by_number_of_bonds_in_r2scan": {"Al": {"4": 24, "5": 18, "6": 2}, "O": {"2": 4, "3": 58, "4": 4}}, "structure_before_relaxing_made_from_the_r2scan_host": {"lattice_angstrom": [[10.76, 0.053, -0.124], [0.053, 10.451, 0.085], [-0.123, 0.085, 10.452]], "positions_angstrom": {"Al1": [5.57, 2.21, 2.63], "Al2": [6.56, 7.58, 10.44], "Al3": [8.26, 2.24, 7.97], "Al4": [1.29, 0.27, 4.81], "Al5": [3.82, 8.8, 1.04], "Al6": [1.55, 2.89, 6.32], "Al7": [9.18, 9.46, 0.87], "Al8": [4.74, 8.93, 8.48], "Al9": [1.46, 7.59, 5.53], "Al10": [5.71, 5.03, 8.74], "Al11": [4.79, 2.95, 6.31], "Al12": [0.52, 2.79, 3.82], "Al13": [7.01, 4.79, 1.19], "Al14": [9.42, 7.19, 7.05], "Al15": [5.37, 8.27, 4.06], "Al16": [2.75, 3.85, 2.06], "Al17": [10.48, 10.25, 8.64], "Al18": [10.44, 5.08, 5.86], "Al19": [2.83, 6.94, 2.74], "Al20": [4.54, 10.47, 5.92], "Al21": [7.46, 10.22, 8.78], "Al22": [10.41, 4.63, 1.31], "Al23": [8.62, 9.51, 6.16], "Al24": [3.4, 6.16, 10.21], "Al25": [3.14, 4.82, 4.74], "Al26": [3.12, 3.59, 9.37], "Al27": [5.78, 2.25, 10.0], "Al28": [2.93, 1.21, 8.31], "Al29": [8.92, 5.18, 9.27], "Al30": [6.13, 7.31, 6.44], "Al31": [8.54, 0.95, 3.16], "Al32": [6.01, 5.14, 3.85], "Al33": [3.06, 6.56, 7.48], "Al34": [6.32, 10.14, 1.97], "Al35": [1.05, 0.19, 1.58], "Al36": [1.97, 8.87, 8.66], "Al37": [7.49, 4.44, 6.65], "Al38": [0.41, 7.01, 9.93], "Al39": [7.26, 1.35, 5.45], "Al40": [3.32, 0.72, 3.01], "Al41": [8.61, 3.69, 3.66], "Al42": [7.81, 7.52, 2.64], "Al43": [0.09, 2.44, 9.64], "Al44": [0.0, 8.19, 3.4], "O45": [5.49, 1.46, 5.67], "O46": [1.37, 1.04, 3.14], "O47": [6.76, 8.82, 3.2], "O48": [6.01, 1.39, 1.1], "O49": [0.59, 1.65, 5.54], "O50": [2.71, 6.13, 5.79], "O51": [1.42, 7.17, 3.69], "O52": [3.29, 5.27, 3.04], "O53": [8.05, 2.66, 6.27], "O54": [7.42, 4.56, 4.71], "O55": [8.45, 0.11, 4.7], "O56": [7.04, 1.45, 9.08], "O57": [8.14, 3.91, 8.41], "O58": [0.55, 8.76, 9.71], "O59": [2.18, 8.19, 7.05], "O60": [5.66, 6.67, 4.78], "O61": [8.12, 8.06, 0.96], "O62": [2.06, 6.72, 9.09], "O63": [5.58, 8.93, 0.88], "O64": [3.78, 5.03, 8.49], "O65": [10.69, 9.37, 1.88], "O66": [9.83, 6.63, 8.74], "O67": [9.94, 9.14, 7.24], "O68": [5.09, 0.41, 3.1], "O69": [5.96, 3.98, 10.24], "O70": [1.73, 2.61, 9.02], "O71": [7.2, 2.04, 3.66], "O72": [0.63, 9.15, 4.82], "O73": [3.06, 0.19, 4.79], "O74": [4.6, 7.49, 7.51], "O75": [3.69, 2.42, 2.53], "O76": [8.96, 9.92, 9.63], "O77": [0.31, 1.04, 0.32], "O78": [3.44, 9.02, 9.66], "O79": [9.87, 1.58, 8.32], "O80": [6.56, 5.89, 7.41], "O81": [1.49, 0.12, 8.21], "O82": [6.68, 6.2, 2.35], "O83": [2.82, 10.17, 1.64], "O84": [3.09, 4.43, 0.42], "O85": [3.17, 2.38, 6.88], "O86": [5.46, 9.03, 5.64], "O87": [3.96, 8.22, 3.06], "O88": [7.87, 7.94, 6.38], "O89": [8.11, 0.08, 1.75], "O90": [8.69, 4.37, 1.95], "O91": [10.12, 4.03, 10.1], "O92": [0.2, 6.18, 1.0], "O93": [7.58, 5.92, 10.23], "O94": [5.14, 6.53, 10.01], "O95": [4.21, 10.43, 7.67], "O96": [2.98, 7.2, 1.03], "O97": [8.94, 5.47, 6.64], "O98": [10.19, 4.22, 4.36], "O99": [4.72, 4.14, 5.0], "O100": [0.75, 4.2, 7.04], "O101": [7.59, 0.22, 7.0], "O102": [0.03, 6.78, 6.06], "O103": [9.26, 7.51, 3.5], "O104": [5.93, 3.94, 2.46], "O105": [5.82, 3.59, 7.51], "O106": [4.11, 2.1, 9.4], "O107": [0.99, 3.67, 2.22], "O108": [6.44, 8.82, 8.99], "O109": [2.01, 3.51, 4.68], "O110": [9.7, 2.19, 3.15]}}, "gap_in_hse06_ev": 5.31, "gap_in_r2scan_ev": 4.22, "levels": [{"charges": "+2/+1", "above_valence_edge_in_hse06_ev": 0.77, "below_conduction_edge_in_hse06_ev": 4.54, "above_valence_edge_in_r2scan_ev": -0.41}, {"charges": "+1/0", "above_valence_edge_in_hse06_ev": 0.51, "below_conduction_edge_in_hse06_ev": 4.8, "above_valence_edge_in_r2scan_ev": -0.18}, {"charges": "+2/0", "above_valence_edge_in_hse06_ev": 0.64, "below_conduction_edge_in_hse06_ev": 4.67, "above_valence_edge_in_r2scan_ev": -0.29}], "vertical_levels": [{"from_charge": "+1", "to_charge": "0", "above_valence_edge_in_hse06_ev": 2.34, "below_conduction_edge_in_hse06_ev": 2.97}], "u_by_charge_in_hse06_ev": {"+1": -0.26}, "states_in_hse06": [{"charge": "+2", "unpaired_electrons": 0, "carriers": "bound", "lowest_of_the_charges_tried_at_fermi_levels": "below 0.64 eV", "correction_included_in_hse06_ev": 0.82, "new_bonds_between_anions": ["O70–O100 at 1.46 Å"], "trapped_pairs": [{"what": "two holes, in a new bond", "mainly_on": [{"atom": "O70", "bonds": "O at 1.46, Al at 1.82, Al at 1.84 Å"}, {"atom": "O100", "bonds": "O at 1.46, Al at 1.79 Å"}]}], "other_minima": [{"uncorrected_energy_over_this_in_hse06_ev": 0.11, "unpaired_electrons": 0}], "unpaired_electrons_tried_in_either_method": [0], "starts": {"HSE06": 2, "r²SCAN": 9}, "largest_force_ev_per_angstrom": 0.034, "relaxed_positions_of_atoms_that_moved_over_0.15_angstrom": {"Al11": [4.79, 2.9, 6.46], "Al18": [9.69, 5.87, 4.82], "Al27": [5.66, 2.31, 9.86], "Al28": [3.06, 1.01, 8.28], "Al37": [7.69, 4.53, 6.54], "Al41": [8.54, 3.58, 3.5], "Al43": [-0.09, 2.46, 9.7], "O53": [7.84, 2.73, 6.27], "O54": [7.57, 4.67, 4.59], "O57": [8.18, 4.0, 8.29], "O70": [1.45, 3.06, 8.88], "O80": [6.45, 5.66, 7.25], "O97": [9.02, 5.61, 6.41], "O98": [10.12, 4.36, 4.08], "O99": [4.74, 4.13, 5.18], "O100": [0.96, 3.8, 7.72], "O102": [-0.03, 6.94, 5.88], "O103": [9.33, 7.19, 3.53], "O105": [5.49, 3.3, 7.99], "O106": [3.82, 2.01, 9.55], "O109": [1.89, 3.63, 4.85]}}, {"charge": "+1", "unpaired_electrons": 1, "carriers": "bound", "correction_included_in_hse06_ev": 0.23, "atoms_with_most_spin": [{"atom": "O97", "spin": 0.68, "bonds": "Al at 1.80, Al at 1.84, Al at 2.02 Å"}, {"atom": "O57", "spin": 0.25, "bonds": "Al at 1.74, Al at 1.79, Al at 1.95 Å"}], "other_minima": [{"uncorrected_energy_over_this_in_hse06_ev": 0.27, "unpaired_electrons": 1}], "unpaired_electrons_tried_in_either_method": [1], "starts": {"HSE06": 6, "r²SCAN": 9}, "largest_force_ev_per_angstrom": 0.027, "relaxed_positions_of_atoms_that_moved_over_0.15_angstrom": {"Al37": [7.35, 4.41, 6.58], "O57": [8.3, 4.05, 8.25]}}, {"charge": "0", "unpaired_electrons": 0, "lowest_of_the_charges_tried_at_fermi_levels": "above 0.64 eV", "unpaired_electrons_tried_in_either_method": [0], "starts": {"HSE06": 2, "r²SCAN": 3}, "largest_force_ev_per_angstrom": 0.011}]}